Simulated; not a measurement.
{"material": "amorphous Sn₀.₈Al₀.₂O₁.₉ on 4H-SiC", "family": "amorphous insulators on GaN and silicon carbide", "design": {"channel": "4H-SiC", "host": "Sn", "guest": "Al", "share": 0.2, "nitrogen": 0}, "what": "one periodic stack of amorphous Sn₀.₈Al₀.₂O₁.₉ and 4H-SiC(0001), with two interfaces", "formula": "Al8Sn32C120H24O88Si120", "method": "Quenched from the melt with the learned potential PET-MAD, and partly relaxed in r²SCAN with the channel's inner planes held. The barriers use this stack's line-up, HSE06 edges for the channel, and dielectric-dependent PBE0 edges for the vibrating glass. The channel is two mirrored halves, whose backs are capped with hydrogen and face each other across a gap.", "check_against_measurements": {"summary": "Barriers for holes were compared with 18 photoemission values from three groups, mostly of simple oxides on GaN. A change of insulator within one group's values was 0.63 eV off, against 1.03 eV for predicting no change, but among the metal oxides alone it was hardly better than predicting no change. Barriers for electrons failed the same check (1.6 eV off, no better than no change), and oxynitrides, the interface's own dipole and the other properties are unchecked.", "properties": {"barrier for holes": {"bar": "missed, with an error in a change of 0.63 eV, where 0.5 was allowed and predicting no change gives 1.03", "least_change_taken_as_resolved": "0.65 eV"}}, "failed": {"barrier for electrons": "an error in a change of 1.63 eV, against a bar of 0.50 and 1.60 for predicting no change"}}, "known_limit": "Against 12 measured cases on GaN and SiC, ten of this method's conduction edges were within about 0.8 eV, as often high as low. MgO's was about 3 eV too low, and that of an oxide of Al and Ti 1.5 eV too high. So a change in the barrier for electrons between insulators was no better than predicting none.", "caveats": ["By our own rule, a cell is partly crystallised if its cations' strongest Bragg peak is over half a perfect crystal's. Glassy ones have 0.15 to 0.4 of it, and some lie between.", "The hybrid's gaps of these glasses can miss those of real films by about 2 eV either way. Silica's is 9.9 eV against a measured 8.9 (Afanas'ev and Stesmans, 2000), and MgO's barriers on GaN are 2.3 eV for holes and 0.1 for electrons, against a measured 1.2 and 2.8 (Supardan and colleagues, 2019)."], "quench_ps": 13.8, "partly_crystallised": false, "strongest_bragg_peak_of_the_cations": 0.368, "barriers_ev": {"electrons": -1.282, "holes": 1.599}, "r2scan_gap_at_one_k_point_ev": 1.723, "largest_force_left_ev_angstrom": 0.114, "structure_from_learned_potential": {"lattice_angstrom": [[9.228, 5.328, 0.0], [-9.228, 5.328, 0.0], [0.0, 0.0, 46.705]], "sites_fractional": [["Si", 0.9973, 0.5006, 0.5868], ["Si", 0.1661, 0.8325, 0.5879], ["Si", 0.9966, 0.0019, 0.5872], ["Si", 0.1648, 0.3319, 0.5868], ["Si", 0.3277, 0.6644, 0.5864], ["Si", 0.3273, 0.1623, 0.5873], ["Si", 0.4974, 0.503, 0.5867], ["Si", 0.6664, 0.8335, 0.5871], ["Si", 0.4972, 0.9998, 0.5866], ["Si", 0.664, 0.329, 0.5856], ["Si", 0.8275, 0.6628, 0.5881], ["Si", 0.8294, 0.1653, 0.5864], ["C", 0.1634, 0.6667, 0.5733], ["C", 0.3296, 0.9984, 0.5732], ["C", 0.1639, 0.1657, 0.5733], ["C", 0.3298, 0.4992, 0.573], ["C", 0.4973, 0.8311, 0.574], ["C", 0.4952, 0.332, 0.5744], ["C", 0.6657, 0.6667, 0.5734], ["C", 0.8312, 0.9994, 0.5729], ["C", 0.6636, 0.1636, 0.5721], ["C", 0.8313, 0.4999, 0.5732], ["C", 0.9973, 0.8322, 0.5754], ["C", 0.9986, 0.3341, 0.5739], ["Si", 0.1661, 0.6669, 0.5329], ["Si", 0.3325, 0.9997, 0.533], ["Si", 0.1662, 0.1664, 0.5329], ["Si", 0.3327, 0.4999, 0.5328], ["Si", 0.4997, 0.8329, 0.5333], ["Si", 0.4987, 0.3329, 0.5334], ["Si", 0.6668, 0.6668, 0.533], ["Si", 0.8329, 0.9998, 0.5329], ["Si", 0.6661, 0.1658, 0.5325], ["Si", 0.8332, 0.5003, 0.5329], ["Si", 0.9994, 0.833, 0.5338], ["Si", 0.9998, 0.3336, 0.5332], ["C", 0.1667, 0.5, 0.5195], ["C", 0.3333, 0.8333, 0.5195], ["C", 0.1667, 1.0, 0.5195], ["C", 0.3333, 0.3333, 0.5195], ["C", 0.5, 0.6667, 0.5195], ["C", 0.5, 0.1667, 0.5195], ["C", 0.6667, 0.5, 0.5195], ["C", 0.8333, 0.8333, 0.5195], ["C", 0.6667, 1.0, 0.5195], ["C", 0.8333, 0.3333, 0.5195], ["C", 0.0, 0.6667, 0.5195], ["C", 0.0, 0.1667, 0.5195], ["Si", 0.1667, 0.5, 0.4789], ["Si", 0.3333, 0.8333, 0.4789], ["Si", 0.1667, 1.0, 0.4789], ["Si", 0.3333, 0.3333, 0.4789], ["Si", 0.5, 0.6667, 0.4789], ["Si", 0.5, 0.1667, 0.4789], ["Si", 0.6667, 0.5, 0.4789], ["Si", 0.8333, 0.8333, 0.4789], ["Si", 0.6667, 1.0, 0.4789], ["Si", 0.8333, 0.3333, 0.4789], ["Si", 0.0, 0.6667, 0.4789], ["Si", 0.0, 0.1667, 0.4789], ["C", 0.1667, 0.6667, 0.4654], ["C", 0.3333, 0.0, 0.4654], ["C", 0.1667, 0.1667, 0.4654], ["C", 0.3333, 0.5, 0.4654], ["C", 0.5, 0.8333, 0.4654], ["C", 0.5, 0.3333, 0.4654], ["C", 0.6667, 0.6667, 0.4654], ["C", 0.8333, 0.0, 0.4654], ["C", 0.6667, 0.1667, 0.4654], ["C", 0.8333, 0.5, 0.4654], ["C", 0.0, 0.8333, 0.4654], ["C", 0.0, 0.3333, 0.4654], ["Si", 0.1667, 0.6667, 0.425], ["Si", 0.3333, 0.0, 0.425], ["Si", 0.1667, 0.1667, 0.425], ["Si", 0.3333, 0.5, 0.425], ["Si", 0.5, 0.8333, 0.425], ["Si", 0.5, 0.3333, 0.425], ["Si", 0.6667, 0.6667, 0.425], ["Si", 0.8333, 0.0, 0.425], ["Si", 0.6667, 0.1667, 0.425], ["Si", 0.8333, 0.5, 0.425], ["Si", 0.0, 0.8333, 0.425], ["Si", 0.0, 0.3333, 0.425], ["C", 1.0, 0.5, 0.4117], ["C", 0.1667, 0.8333, 0.4117], ["C", 0.0, 0.0, 0.4117], ["C", 0.1667, 0.3333, 0.4117], ["C", 0.3333, 0.6667, 0.4117], ["C", 0.3333, 0.1667, 0.4117], ["C", 0.5, 0.5, 0.4117], ["C", 0.6667, 0.8333, 0.4117], ["C", 0.5, 1.0, 0.4117], ["C", 0.6667, 0.3333, 0.4117], ["C", 0.8333, 0.6667, 0.4117], ["C", 0.8333, 0.1667, 0.4117], ["Si", 1.0, 0.5, 0.3711], ["Si", 0.1667, 0.8333, 0.3711], ["Si", 0.0, 0.0, 0.3711], ["Si", 0.1667, 0.3333, 0.3711], ["Si", 0.3333, 0.6667, 0.3711], ["Si", 0.3333, 0.1667, 0.3711], ["Si", 0.5, 0.5, 0.3711], ["Si", 0.6667, 0.8333, 0.3711], ["Si", 0.5, 1.0, 0.3711], ["Si", 0.6667, 0.3333, 0.3711], ["Si", 0.8333, 0.6667, 0.3711], ["Si", 0.8333, 0.1667, 0.3711], ["C", 0.1667, 0.6667, 0.3576], ["C", 0.3333, 0.0, 0.3576], ["C", 0.1667, 0.1667, 0.3576], ["C", 0.3333, 0.5, 0.3576], ["C", 0.5, 0.8333, 0.3576], ["C", 0.5, 0.3333, 0.3576], ["C", 0.6667, 0.6667, 0.3576], ["C", 0.8333, 0.0, 0.3576], ["C", 0.6667, 0.1667, 0.3576], ["C", 0.8333, 0.5, 0.3576], ["C", 0.0, 0.8333, 0.3576], ["C", 0.0, 0.3333, 0.3576], ["H", 0.1667, 0.6667, 0.3347], ["H", 0.3333, 0.0, 0.3347], ["H", 0.1667, 0.1667, 0.3347], ["H", 0.3333, 0.5, 0.3347], ["H", 0.5, 0.8333, 0.3347], ["H", 0.5, 0.3333, 0.3347], ["H", 0.6667, 0.6667, 0.3347], ["H", 0.8333, 0.0, 0.3347], ["H", 0.6667, 0.1667, 0.3347], ["H", 0.8333, 0.5, 0.3347], ["H", 0.0, 0.8333, 0.3347], ["H", 0.0, 0.3333, 0.3347], ["Si", 0.0023, 0.504, 0.0013], ["Si", 0.1673, 0.8345, 0.9994], ["Si", 0.0036, 0.0054, 0.9991], ["Si", 0.1712, 0.3361, 0.9988], ["Si", 0.3327, 0.6657, 0.9984], ["Si", 0.3374, 0.1698, 0.999], ["Si", 0.5053, 0.5051, 0.9997], ["Si", 0.6674, 0.8379, 0.9994], ["Si", 0.4988, 0.0015, 0.9994], ["Si", 0.6686, 0.338, 0.0011], ["Si", 0.839, 0.6728, 0.0006], ["Si", 0.8349, 0.1692, 0.0011], ["C", 0.1689, 0.6684, 0.0137], ["C", 0.3342, 0.002, 0.0129], ["C", 0.1706, 0.1706, 0.0128], ["C", 0.3358, 0.5016, 0.0127], ["C", 0.4985, 0.8344, 0.0127], ["C", 0.5022, 0.3363, 0.0136], ["C", 0.671, 0.672, 0.0132], ["C", 0.8355, 0.0033, 0.0135], ["C", 0.6671, 0.1689, 0.0133], ["C", 0.8351, 0.5034, 0.0142], ["C", 0.0027, 0.8386, 0.0135], ["C", 0.0033, 0.3359, 0.0131], ["Si", 0.1675, 0.6672, 0.0538], ["Si", 0.3334, 0.0002, 0.0535], ["Si", 0.1675, 0.1675, 0.0534], ["Si", 0.3336, 0.5001, 0.0534], ["Si", 0.4992, 0.8333, 0.0533], ["Si", 0.5, 0.3337, 0.0538], ["Si", 0.6675, 0.6678, 0.0537], ["Si", 0.8337, 0.0003, 0.0537], ["Si", 0.6664, 0.1667, 0.0539], ["Si", 0.8335, 0.5006, 0.0543], ["Si", 0.0004, 0.8345, 0.0537], ["Si", 0.0009, 0.3337, 0.0538], ["C", 0.1667, 0.5, 0.0673], ["C", 0.3333, 0.8333, 0.0673], ["C", 0.1667, 1.0, 0.0673], ["C", 0.3333, 0.3333, 0.0673], ["C", 0.5, 0.6667, 0.0673], ["C", 0.5, 0.1667, 0.0673], ["C", 0.6667, 0.5, 0.0673], ["C", 0.8333, 0.8333, 0.0673], ["C", 0.6667, 1.0, 0.0673], ["C", 0.8333, 0.3333, 0.0673], ["C", 0.0, 0.6667, 0.0673], ["C", 0.0, 0.1667, 0.0673], ["Si", 0.1667, 0.5, 0.1078], ["Si", 0.3333, 0.8333, 0.1078], ["Si", 0.1667, 1.0, 0.1078], ["Si", 0.3333, 0.3333, 0.1078], ["Si", 0.5, 0.6667, 0.1078], ["Si", 0.5, 0.1667, 0.1078], ["Si", 0.6667, 0.5, 0.1078], ["Si", 0.8333, 0.8333, 0.1078], ["Si", 0.6667, 1.0, 0.1078], ["Si", 0.8333, 0.3333, 0.1078], ["Si", 0.0, 0.6667, 0.1078], ["Si", 0.0, 0.1667, 0.1078], ["C", 0.1667, 0.6667, 0.1213], ["C", 0.3333, 0.0, 0.1213], ["C", 0.1667, 0.1667, 0.1213], ["C", 0.3333, 0.5, 0.1213], ["C", 0.5, 0.8333, 0.1213], ["C", 0.5, 0.3333, 0.1213], ["C", 0.6667, 0.6667, 0.1213], ["C", 0.8333, 0.0, 0.1213], ["C", 0.6667, 0.1667, 0.1213], ["C", 0.8333, 0.5, 0.1213], ["C", 0.0, 0.8333, 0.1213], ["C", 0.0, 0.3333, 0.1213], ["Si", 0.1667, 0.6667, 0.1617], ["Si", 0.3333, 0.0, 0.1617], ["Si", 0.1667, 0.1667, 0.1617], ["Si", 0.3333, 0.5, 0.1617], ["Si", 0.5, 0.8333, 0.1617], ["Si", 0.5, 0.3333, 0.1617], ["Si", 0.6667, 0.6667, 0.1617], ["Si", 0.8333, 0.0, 0.1617], ["Si", 0.6667, 0.1667, 0.1617], ["Si", 0.8333, 0.5, 0.1617], ["Si", 0.0, 0.8333, 0.1617], ["Si", 0.0, 0.3333, 0.1617], ["C", 1.0, 0.5, 0.1751], ["C", 0.1667, 0.8333, 0.1751], ["C", 0.0, 0.0, 0.1751], ["C", 0.1667, 0.3333, 0.1751], ["C", 0.3333, 0.6667, 0.1751], ["C", 0.3333, 0.1667, 0.1751], ["C", 0.5, 0.5, 0.1751], ["C", 0.6667, 0.8333, 0.1751], ["C", 0.5, 1.0, 0.1751], ["C", 0.6667, 0.3333, 0.1751], ["C", 0.8333, 0.6667, 0.1751], ["C", 0.8333, 0.1667, 0.1751], ["Si", 1.0, 0.5, 0.2156], ["Si", 0.1667, 0.8333, 0.2156], ["Si", 0.0, 0.0, 0.2156], ["Si", 0.1667, 0.3333, 0.2156], ["Si", 0.3333, 0.6667, 0.2156], ["Si", 0.3333, 0.1667, 0.2156], ["Si", 0.5, 0.5, 0.2156], ["Si", 0.6667, 0.8333, 0.2156], ["Si", 0.5, 1.0, 0.2156], ["Si", 0.6667, 0.3333, 0.2156], ["Si", 0.8333, 0.6667, 0.2156], ["Si", 0.8333, 0.1667, 0.2156], ["C", 0.1667, 0.6667, 0.2291], ["C", 0.3333, 0.0, 0.2291], ["C", 0.1667, 0.1667, 0.2291], ["C", 0.3333, 0.5, 0.2291], ["C", 0.5, 0.8333, 0.2291], ["C", 0.5, 0.3333, 0.2291], ["C", 0.6667, 0.6667, 0.2291], ["C", 0.8333, 0.0, 0.2291], ["C", 0.6667, 0.1667, 0.2291], ["C", 0.8333, 0.5, 0.2291], ["C", 0.0, 0.8333, 0.2291], ["C", 0.0, 0.3333, 0.2291], ["H", 0.1667, 0.6667, 0.2521], ["H", 0.3333, 0.0, 0.2521], ["H", 0.1667, 0.1667, 0.2521], ["H", 0.3333, 0.5, 0.2521], ["H", 0.5, 0.8333, 0.2521], ["H", 0.5, 0.3333, 0.2521], ["H", 0.6667, 0.6667, 0.2521], ["H", 0.8333, 0.0, 0.2521], ["H", 0.6667, 0.1667, 0.2521], ["H", 0.8333, 0.5, 0.2521], ["H", 0.0, 0.8333, 0.2521], ["H", 0.0, 0.3333, 0.2521], ["Sn", 0.6791, 0.6731, 0.6578], ["O", 0.0975, 0.7108, 0.7981], ["Sn", 0.7363, 0.8583, 0.8883], ["O", 0.5504, 0.2862, 0.8082], ["O", 0.1946, 0.5196, 0.6746], ["O", 0.9884, 0.9727, 0.7163], ["O", 0.8528, 0.5312, 0.7444], ["O", 0.9314, 0.9316, 0.8711], ["O", 0.3272, 0.6565, 0.9636], ["O", 0.3444, 0.0307, 0.9058], ["O", 0.6602, 0.176, 0.9216], ["O", 0.9918, 0.0159, 0.6223], ["Al", 0.5988, 0.1333, 0.8161], ["O", 0.9194, 0.2077, 0.8616], ["O", 0.4987, 0.6758, 0.6696], ["Sn", 0.843, 0.3388, 0.9393], ["Sn", 0.6473, 0.177, 0.7021], ["Al", 0.5435, 0.7688, 0.8258], ["O", 0.0411, 0.5158, 0.8588], ["Sn", 0.0273, 0.1593, 0.9354], ["O", 0.417, 0.7027, 0.7281], ["O", 0.1293, 0.6386, 0.9179], ["O", 0.8318, 0.0238, 0.9187], ["O", 0.6677, 0.8134, 0.7949], ["O", 0.8121, 0.3386, 0.6771], ["Al", 0.0257, 0.6876, 0.943], ["O", 0.8301, 0.1665, 0.6208], ["Sn", 0.4653, 0.3261, 0.6909], ["O", 0.2852, 0.4661, 0.7661], ["O", 0.6746, 0.3477, 0.9651], ["O", 0.4877, 0.004, 0.7194], ["O", 0.6316, 0.357, 0.7163], ["Sn", 0.6397, 0.9786, 0.9379], ["Sn", 0.7799, 0.0292, 0.7953], ["O", 0.1546, 0.8206, 0.9654], ["O", 0.1001, 0.9463, 0.7675], ["Sn", 0.9302, 0.4744, 0.7109], ["O", 0.9714, 0.6116, 0.6738], ["O", 0.8332, 0.173, 0.9653], ["O", 0.9666, 0.0511, 0.8149], ["Sn", 0.7988, 0.0168, 0.6491], ["O", 0.624, 0.4662, 0.662], ["O", 0.1998, 0.0744, 0.8513], ["O", 0.3041, 0.1386, 0.6227], ["Sn", 0.988, 0.6253, 0.8833], ["O", 0.8035, 0.5844, 0.865], ["O", 0.3466, 0.7059, 0.8236], ["Sn", 0.5037, 0.5186, 0.8843], ["O", 0.5927, 0.7115, 0.859], ["O", 0.3455, 0.1749, 0.9643], ["O", 0.8225, 0.8662, 0.6702], ["Sn", 0.3572, 0.0077, 0.6495], ["O", 0.1698, 0.3374, 0.9629], ["Al", 0.8076, 0.8227, 0.7178], ["O", 0.665, 0.8472, 0.965], ["O", 0.3248, 0.4911, 0.9015], ["Sn", 0.1395, 0.1444, 0.6517], ["O", 0.0501, 0.3843, 0.8097], ["Sn", 0.4702, 0.1745, 0.9329], ["Sn", 0.9404, 0.1355, 0.7206], ["Sn", 0.7113, 0.4607, 0.8315], ["O", 0.1387, 0.1489, 0.9022], ["O", 0.2565, 0.2097, 0.7887], ["O", 0.6699, 0.6631, 0.9096], ["O", 0.8524, 0.6697, 0.965], ["Sn", 0.2449, 0.822, 0.8266], ["O", 0.1776, 0.3307, 0.6221], ["Sn", 0.2612, 0.4864, 0.8089], ["O", 0.5665, 0.48, 0.7631], ["O", 0.4834, 0.5753, 0.8102], ["O", 0.9953, 0.5138, 0.6225], ["O", 0.1496, 0.8112, 0.8639], ["Sn", 0.9784, 0.7219, 0.767], ["O", 0.0058, 0.7868, 0.9124], ["Sn", 0.6788, 0.5356, 0.94], ["O", 0.6799, 0.8378, 0.622], ["Sn", 0.3592, 0.3338, 0.7542], ["O", 0.0991, 0.5294, 0.7327], ["O", 0.4912, 0.0, 0.6209], ["O", 0.8497, 0.515, 0.9217], ["O", 0.0883, 0.7698, 0.7275], ["O", 0.2454, 0.3299, 0.8387], ["O", 0.7848, 0.6141, 0.8014], ["Al", 0.6925, 0.5344, 0.734], ["O", 0.4967, 0.5288, 0.6212], ["Al", 0.0689, 0.0753, 0.7835], ["O", 0.3426, 0.175, 0.7266], ["O", 0.9376, 0.0959, 0.7637], ["Al", 0.9452, 0.3543, 0.8408], ["O", 0.7232, 0.6481, 0.703], ["O", 0.7585, 0.2997, 0.8346], ["O", 0.7896, 0.7312, 0.7532], ["Sn", 0.1567, 0.6648, 0.6524], ["O", 0.7281, 0.9341, 0.7192], ["O", 0.6838, 0.1341, 0.7837], ["Sn", 0.3345, 0.5063, 0.6474], ["O", 0.8128, 0.6447, 0.6237], ["O", 0.9786, 0.1549, 0.673], ["Al", 0.6459, 0.6415, 0.7853], ["Sn", 0.052, 0.1417, 0.8547], ["O", 0.4287, 0.4556, 0.7165], ["O", 0.5191, 0.5135, 0.9653], ["Sn", 0.5156, 0.8513, 0.7002], ["Sn", 0.2591, 0.5055, 0.7218], ["O", 0.3015, 0.6458, 0.6216], ["O", 0.6687, 0.3194, 0.6196], ["O", 0.1777, 0.83, 0.6236], ["O", 0.5317, 0.3733, 0.9153], ["O", 0.5024, 0.012, 0.9639], ["Sn", 0.3643, 0.2274, 0.8283], ["O", 0.5619, 0.8618, 0.9034], ["O", 0.3256, 0.8316, 0.6719], ["O", 0.1519, 0.2824, 0.7234], ["O", 0.0089, 0.0159, 0.9645], ["O", 0.3108, 0.3248, 0.6665], ["Sn", 0.2171, 0.5226, 0.9317], ["Sn", 0.1483, 0.9667, 0.891], ["O", 0.0158, 0.338, 0.9213], ["O", 0.8379, 0.2499, 0.7237], ["O", 0.5172, 0.3897, 0.8551], ["O", 0.5002, 0.1779, 0.6721], ["O", 0.9964, 0.5083, 0.9658], ["Sn", 0.8028, 0.4635, 0.6466], ["Sn", 0.175, 0.9753, 0.7217], ["O", 0.6426, 0.0188, 0.6725], ["O", 0.3971, 0.0314, 0.8232], ["O", 0.626, 0.9719, 0.8294], ["O", 0.1992, 0.0182, 0.6748]]}, "structure_after_r2scan": {"lattice_angstrom": [[9.228, 5.328, 0.0], [-9.228, 5.328, 0.0], [0.0, 0.0, 46.705]], "sites_fractional": [["Si", 0.9974, 0.4989, 0.5865], ["Si", 0.166, 0.8309, 0.5877], ["Si", 0.9959, 0.9997, 0.587], ["Si", 0.1646, 0.33, 0.5867], ["Si", 0.3277, 0.6628, 0.5862], ["Si", 0.3274, 0.1607, 0.5871], ["Si", 0.498, 0.5013, 0.5865], ["Si", 0.6659, 0.8313, 0.5869], ["Si", 0.4976, 0.9984, 0.5866], ["Si", 0.6643, 0.3274, 0.5856], ["Si", 0.8278, 0.6613, 0.5878], ["Si", 0.8291, 0.1637, 0.5866], ["C", 0.1636, 0.6653, 0.5733], ["C", 0.3299, 0.9971, 0.5733], ["C", 0.1635, 0.1639, 0.5734], ["C", 0.33, 0.4976, 0.5731], ["C", 0.4972, 0.8296, 0.5741], ["C", 0.4957, 0.3308, 0.5745], ["C", 0.6657, 0.6651, 0.5733], ["C", 0.8307, 0.9979, 0.573], ["C", 0.6637, 0.1623, 0.5722], ["C", 0.8313, 0.4983, 0.5732], ["C", 0.9973, 0.8309, 0.5755], ["C", 0.9985, 0.3323, 0.574], ["Si", 0.1661, 0.6667, 0.5328], ["Si", 0.3326, 0.9994, 0.533], ["Si", 0.1661, 0.1661, 0.5329], ["Si", 0.3327, 0.4995, 0.5328], ["Si", 0.4997, 0.8327, 0.5332], ["Si", 0.4988, 0.3326, 0.5333], ["Si", 0.6669, 0.6665, 0.5329], ["Si", 0.8327, 0.9995, 0.5329], ["Si", 0.6661, 0.1655, 0.5326], ["Si", 0.8331, 0.4999, 0.5329], ["Si", 0.9994, 0.8328, 0.5336], ["Si", 0.9997, 0.3332, 0.5331], ["C", 0.1667, 0.5, 0.5195], ["C", 0.3333, 0.8333, 0.5195], ["C", 0.1667, 1.0, 0.5195], ["C", 0.3333, 0.3333, 0.5195], ["C", 0.5, 0.6667, 0.5195], ["C", 0.5, 0.1667, 0.5195], ["C", 0.6667, 0.5, 0.5195], ["C", 0.8333, 0.8333, 0.5195], ["C", 0.6667, 1.0, 0.5195], ["C", 0.8333, 0.3333, 0.5195], ["C", 0.0, 0.6667, 0.5195], ["C", 0.0, 0.1667, 0.5195], ["Si", 0.1667, 0.5, 0.4789], ["Si", 0.3333, 0.8333, 0.4789], ["Si", 0.1667, 1.0, 0.4789], ["Si", 0.3333, 0.3333, 0.4789], ["Si", 0.5, 0.6667, 0.4789], ["Si", 0.5, 0.1667, 0.4789], ["Si", 0.6667, 0.5, 0.4789], ["Si", 0.8333, 0.8333, 0.4789], ["Si", 0.6667, 1.0, 0.4789], ["Si", 0.8333, 0.3333, 0.4789], ["Si", 0.0, 0.6667, 0.4789], ["Si", 0.0, 0.1667, 0.4789], ["C", 0.1667, 0.6667, 0.4654], ["C", 0.3333, 0.0, 0.4654], ["C", 0.1667, 0.1667, 0.4654], ["C", 0.3333, 0.5, 0.4654], ["C", 0.5, 0.8333, 0.4654], ["C", 0.5, 0.3333, 0.4654], ["C", 0.6667, 0.6667, 0.4654], ["C", 0.8333, 0.0, 0.4654], ["C", 0.6667, 0.1667, 0.4654], ["C", 0.8333, 0.5, 0.4654], ["C", 0.0, 0.8333, 0.4654], ["C", 0.0, 0.3333, 0.4654], ["Si", 0.1667, 0.6667, 0.425], ["Si", 0.3333, 0.0, 0.425], ["Si", 0.1667, 0.1667, 0.425], ["Si", 0.3333, 0.5, 0.425], ["Si", 0.5, 0.8333, 0.425], ["Si", 0.5, 0.3333, 0.425], ["Si", 0.6667, 0.6667, 0.425], ["Si", 0.8333, 0.0, 0.425], ["Si", 0.6667, 0.1667, 0.425], ["Si", 0.8333, 0.5, 0.425], ["Si", 0.0, 0.8333, 0.425], ["Si", 0.0, 0.3333, 0.425], ["C", 1.0, 0.5, 0.4117], ["C", 0.1667, 0.8333, 0.4117], ["C", 0.0, 0.0, 0.4117], ["C", 0.1667, 0.3333, 0.4117], ["C", 0.3333, 0.6667, 0.4117], ["C", 0.3333, 0.1667, 0.4117], ["C", 0.5, 0.5, 0.4117], ["C", 0.6667, 0.8333, 0.4117], ["C", 0.5, 1.0, 0.4117], ["C", 0.6667, 0.3333, 0.4117], ["C", 0.8333, 0.6667, 0.4117], ["C", 0.8333, 0.1667, 0.4117], ["Si", 1.0, 0.5, 0.3711], ["Si", 0.1667, 0.8333, 0.3711], ["Si", 0.0, 0.0, 0.3711], ["Si", 0.1667, 0.3333, 0.3711], ["Si", 0.3333, 0.6667, 0.3711], ["Si", 0.3333, 0.1667, 0.3711], ["Si", 0.5, 0.5, 0.3711], ["Si", 0.6667, 0.8333, 0.3711], ["Si", 0.5, 1.0, 0.3711], ["Si", 0.6667, 0.3333, 0.3711], ["Si", 0.8333, 0.6667, 0.3711], ["Si", 0.8333, 0.1667, 0.3711], ["C", 0.1667, 0.6667, 0.3576], ["C", 0.3333, 0.0, 0.3576], ["C", 0.1667, 0.1667, 0.3576], ["C", 0.3333, 0.5, 0.3576], ["C", 0.5, 0.8333, 0.3576], ["C", 0.5, 0.3333, 0.3576], ["C", 0.6667, 0.6667, 0.3576], ["C", 0.8333, 0.0, 0.3576], ["C", 0.6667, 0.1667, 0.3576], ["C", 0.8333, 0.5, 0.3576], ["C", 0.0, 0.8333, 0.3576], ["C", 0.0, 0.3333, 0.3576], ["H", 0.1667, 0.6667, 0.3347], ["H", 0.3333, 0.0, 0.3347], ["H", 0.1667, 0.1667, 0.3347], ["H", 0.3333, 0.5, 0.3347], ["H", 0.5, 0.8333, 0.3347], ["H", 0.5, 0.3333, 0.3347], ["H", 0.6667, 0.6667, 0.3347], ["H", 0.8333, 0.0, 0.3347], ["H", 0.6667, 0.1667, 0.3347], ["H", 0.8333, 0.5, 0.3347], ["H", 0.0, 0.8333, 0.3347], ["H", 0.0, 0.3333, 0.3347], ["Si", 0.0025, 0.5027, 0.0015], ["Si", 0.1676, 0.833, 0.9995], ["Si", 0.0038, 0.0037, 0.9994], ["Si", 0.1718, 0.335, 0.9991], ["Si", 0.3331, 0.6646, 0.9986], ["Si", 0.3374, 0.1686, 0.999], ["Si", 0.5056, 0.5038, 0.9997], ["Si", 0.6677, 0.8366, 0.9995], ["Si", 0.4992, 0.0005, 0.9995], ["Si", 0.6687, 0.3364, 0.0013], ["Si", 0.8394, 0.6715, 0.0008], ["Si", 0.8352, 0.1677, 0.0012], ["C", 0.1693, 0.6673, 0.0136], ["C", 0.3343, 0.0009, 0.0128], ["C", 0.1708, 0.1693, 0.0128], ["C", 0.3366, 0.5008, 0.0127], ["C", 0.499, 0.8336, 0.0126], ["C", 0.5024, 0.3352, 0.0135], ["C", 0.6713, 0.6709, 0.0131], ["C", 0.8357, 0.002, 0.0134], ["C", 0.6675, 0.1678, 0.0132], ["C", 0.8353, 0.5021, 0.0141], ["C", 0.0033, 0.8373, 0.0134], ["C", 0.0035, 0.3348, 0.013], ["Si", 0.1675, 0.6669, 0.0538], ["Si", 0.3333, 0.9998, 0.0534], ["Si", 0.1676, 0.1673, 0.0534], ["Si", 0.3337, 0.4999, 0.0534], ["Si", 0.4991, 0.833, 0.0534], ["Si", 0.5001, 0.3335, 0.0538], ["Si", 0.6676, 0.6677, 0.0536], ["Si", 0.8337, 0.0, 0.0538], ["Si", 0.6664, 0.1665, 0.0539], ["Si", 0.8334, 0.5004, 0.0543], ["Si", 0.0004, 0.8342, 0.0537], ["Si", 0.001, 0.3335, 0.0538], ["C", 0.1667, 0.5, 0.0673], ["C", 0.3333, 0.8333, 0.0673], ["C", 0.1667, 1.0, 0.0673], ["C", 0.3333, 0.3333, 0.0673], ["C", 0.5, 0.6667, 0.0673], ["C", 0.5, 0.1667, 0.0673], ["C", 0.6667, 0.5, 0.0673], ["C", 0.8333, 0.8333, 0.0673], ["C", 0.6667, 1.0, 0.0673], ["C", 0.8333, 0.3333, 0.0673], ["C", 0.0, 0.6667, 0.0673], ["C", 0.0, 0.1667, 0.0673], ["Si", 0.1667, 0.5, 0.1078], ["Si", 0.3333, 0.8333, 0.1078], ["Si", 0.1667, 1.0, 0.1078], ["Si", 0.3333, 0.3333, 0.1078], ["Si", 0.5, 0.6667, 0.1078], ["Si", 0.5, 0.1667, 0.1078], ["Si", 0.6667, 0.5, 0.1078], ["Si", 0.8333, 0.8333, 0.1078], ["Si", 0.6667, 1.0, 0.1078], ["Si", 0.8333, 0.3333, 0.1078], ["Si", 0.0, 0.6667, 0.1078], ["Si", 0.0, 0.1667, 0.1078], ["C", 0.1667, 0.6667, 0.1213], ["C", 0.3333, 0.0, 0.1213], ["C", 0.1667, 0.1667, 0.1213], ["C", 0.3333, 0.5, 0.1213], ["C", 0.5, 0.8333, 0.1213], ["C", 0.5, 0.3333, 0.1213], ["C", 0.6667, 0.6667, 0.1213], ["C", 0.8333, 0.0, 0.1213], ["C", 0.6667, 0.1667, 0.1213], ["C", 0.8333, 0.5, 0.1213], ["C", 0.0, 0.8333, 0.1213], ["C", 0.0, 0.3333, 0.1213], ["Si", 0.1667, 0.6667, 0.1617], ["Si", 0.3333, 0.0, 0.1617], ["Si", 0.1667, 0.1667, 0.1617], ["Si", 0.3333, 0.5, 0.1617], ["Si", 0.5, 0.8333, 0.1617], ["Si", 0.5, 0.3333, 0.1617], ["Si", 0.6667, 0.6667, 0.1617], ["Si", 0.8333, 0.0, 0.1617], ["Si", 0.6667, 0.1667, 0.1617], ["Si", 0.8333, 0.5, 0.1617], ["Si", 0.0, 0.8333, 0.1617], ["Si", 0.0, 0.3333, 0.1617], ["C", 1.0, 0.5, 0.1751], ["C", 0.1667, 0.8333, 0.1751], ["C", 0.0, 0.0, 0.1751], ["C", 0.1667, 0.3333, 0.1751], ["C", 0.3333, 0.6667, 0.1751], ["C", 0.3333, 0.1667, 0.1751], ["C", 0.5, 0.5, 0.1751], ["C", 0.6667, 0.8333, 0.1751], ["C", 0.5, 1.0, 0.1751], ["C", 0.6667, 0.3333, 0.1751], ["C", 0.8333, 0.6667, 0.1751], ["C", 0.8333, 0.1667, 0.1751], ["Si", 1.0, 0.5, 0.2156], ["Si", 0.1667, 0.8333, 0.2156], ["Si", 0.0, 0.0, 0.2156], ["Si", 0.1667, 0.3333, 0.2156], ["Si", 0.3333, 0.6667, 0.2156], ["Si", 0.3333, 0.1667, 0.2156], ["Si", 0.5, 0.5, 0.2156], ["Si", 0.6667, 0.8333, 0.2156], ["Si", 0.5, 1.0, 0.2156], ["Si", 0.6667, 0.3333, 0.2156], ["Si", 0.8333, 0.6667, 0.2156], ["Si", 0.8333, 0.1667, 0.2156], ["C", 0.1667, 0.6667, 0.2291], ["C", 0.3333, 0.0, 0.2291], ["C", 0.1667, 0.1667, 0.2291], ["C", 0.3333, 0.5, 0.2291], ["C", 0.5, 0.8333, 0.2291], ["C", 0.5, 0.3333, 0.2291], ["C", 0.6667, 0.6667, 0.2291], ["C", 0.8333, 0.0, 0.2291], ["C", 0.6667, 0.1667, 0.2291], ["C", 0.8333, 0.5, 0.2291], ["C", 0.0, 0.8333, 0.2291], ["C", 0.0, 0.3333, 0.2291], ["H", 0.1667, 0.6667, 0.2521], ["H", 0.3333, 0.0, 0.2521], ["H", 0.1667, 0.1667, 0.2521], ["H", 0.3333, 0.5, 0.2521], ["H", 0.5, 0.8333, 0.2521], ["H", 0.5, 0.3333, 0.2521], ["H", 0.6667, 0.6667, 0.2521], ["H", 0.8333, 0.0, 0.2521], ["H", 0.6667, 0.1667, 0.2521], ["H", 0.8333, 0.5, 0.2521], ["H", 0.0, 0.8333, 0.2521], ["H", 0.0, 0.3333, 0.2521], ["Sn", 0.6777, 0.6674, 0.6557], ["O", 0.1036, 0.7075, 0.7975], ["Sn", 0.7384, 0.8533, 0.8886], ["O", 0.5536, 0.2774, 0.8087], ["O", 0.195, 0.515, 0.6744], ["O", 0.9899, 0.9637, 0.7159], ["O", 0.8587, 0.5258, 0.744], ["O", 0.9328, 0.9248, 0.8711], ["O", 0.3275, 0.6537, 0.9636], ["O", 0.3501, 0.0304, 0.9062], ["O", 0.6639, 0.1735, 0.9213], ["O", 0.9907, 0.0124, 0.6225], ["Al", 0.6022, 0.1239, 0.8167], ["O", 0.9275, 0.206, 0.8616], ["O", 0.4993, 0.6686, 0.6696], ["Sn", 0.8458, 0.3357, 0.9395], ["Sn", 0.6482, 0.1693, 0.7011], ["Al", 0.5483, 0.7606, 0.8259], ["O", 0.045, 0.5146, 0.8575], ["Sn", 0.0299, 0.1551, 0.9357], ["O", 0.4116, 0.696, 0.7274], ["O", 0.1317, 0.631, 0.9179], ["O", 0.8347, 0.0195, 0.9188], ["O", 0.6735, 0.8063, 0.7951], ["O", 0.8129, 0.3323, 0.6764], ["Al", 0.0282, 0.6819, 0.9434], ["O", 0.8304, 0.1629, 0.6211], ["Sn", 0.4701, 0.3234, 0.6903], ["O", 0.2899, 0.4591, 0.7659], ["O", 0.675, 0.3441, 0.9649], ["O", 0.4911, 0.9975, 0.7192], ["O", 0.6341, 0.3498, 0.7162], ["Sn", 0.6435, 0.9772, 0.9381], ["Sn", 0.784, 0.0218, 0.7954], ["O", 0.1559, 0.8172, 0.9654], ["O", 0.1016, 0.9401, 0.7672], ["Sn", 0.9314, 0.4645, 0.7103], ["O", 0.9744, 0.6063, 0.6739], ["O", 0.8338, 0.1702, 0.9652], ["O", 0.9725, 0.0469, 0.815], ["Sn", 0.8026, 0.0115, 0.6485], ["O", 0.6269, 0.4621, 0.6617], ["O", 0.2052, 0.0694, 0.8518], ["O", 0.3036, 0.1357, 0.6226], ["Sn", 0.9921, 0.6196, 0.8837], ["O", 0.8069, 0.5766, 0.8652], ["O", 0.3511, 0.6985, 0.8236], ["Sn", 0.5084, 0.5116, 0.8847], ["O", 0.5947, 0.7041, 0.8594], ["O", 0.3461, 0.173, 0.9642], ["O", 0.8191, 0.857, 0.6704], ["Sn", 0.356, 0.0028, 0.6487], ["O", 0.1718, 0.3349, 0.963], ["Al", 0.8087, 0.8143, 0.7163], ["O", 0.6652, 0.8445, 0.965], ["O", 0.3303, 0.4882, 0.9018], ["Sn", 0.1428, 0.1426, 0.651], ["O", 0.0563, 0.3787, 0.8093], ["Sn", 0.4753, 0.1718, 0.9341], ["Sn", 0.9412, 0.1264, 0.7204], ["Sn", 0.7149, 0.4526, 0.8317], ["O", 0.14, 0.1419, 0.9024], ["O", 0.262, 0.2023, 0.7884], ["O", 0.6738, 0.6592, 0.9098], ["O", 0.8538, 0.6671, 0.965], ["Sn", 0.2479, 0.8126, 0.8268], ["O", 0.1778, 0.3273, 0.6222], ["Sn", 0.267, 0.48, 0.8085], ["O", 0.5708, 0.4733, 0.7626], ["O", 0.4891, 0.569, 0.8101], ["O", 0.9965, 0.512, 0.6224], ["O", 0.1543, 0.806, 0.864], ["Sn", 0.9845, 0.7174, 0.7662], ["O", 0.0116, 0.7823, 0.9125], ["Sn", 0.6808, 0.5321, 0.9406], ["O", 0.6801, 0.8326, 0.622], ["Sn", 0.3636, 0.3269, 0.7537], ["O", 0.0974, 0.5151, 0.7329], ["O", 0.4921, 0.9974, 0.621], ["O", 0.8525, 0.5115, 0.9218], ["O", 0.098, 0.7657, 0.7275], ["O", 0.2503, 0.3233, 0.838], ["O", 0.7884, 0.6051, 0.8016], ["Al", 0.6986, 0.5291, 0.7337], ["O", 0.4986, 0.5268, 0.6213], ["Al", 0.0728, 0.0701, 0.7833], ["O", 0.3456, 0.1684, 0.7262], ["O", 0.9396, 0.0879, 0.7636], ["Al", 0.9513, 0.3502, 0.8402], ["O", 0.7237, 0.6387, 0.7027], ["O", 0.7632, 0.2923, 0.8347], ["O", 0.7942, 0.7234, 0.7528], ["Sn", 0.1583, 0.6611, 0.6518], ["O", 0.7281, 0.9243, 0.7193], ["O", 0.6872, 0.126, 0.7842], ["Sn", 0.3342, 0.5017, 0.647], ["O", 0.8136, 0.6422, 0.6236], ["O", 0.9809, 0.1478, 0.6731], ["Al", 0.6525, 0.6347, 0.7851], ["Sn", 0.0557, 0.1346, 0.8551], ["O", 0.4291, 0.4491, 0.7162], ["O", 0.5202, 0.511, 0.9652], ["Sn", 0.5164, 0.8436, 0.6997], ["Sn", 0.2596, 0.4963, 0.7213], ["O", 0.3017, 0.6421, 0.6218], ["O", 0.6711, 0.3172, 0.6197], ["O", 0.1782, 0.8275, 0.6236], ["O", 0.5349, 0.3696, 0.9155], ["O", 0.5037, 0.0109, 0.9637], ["Sn", 0.3677, 0.2199, 0.8283], ["O", 0.5648, 0.8584, 0.9037], ["O", 0.3261, 0.8279, 0.6716], ["O", 0.1525, 0.2732, 0.7237], ["O", 0.0095, 0.012, 0.9647], ["O", 0.3133, 0.3218, 0.6666], ["Sn", 0.2203, 0.5165, 0.9322], ["Sn", 0.1543, 0.9617, 0.8914], ["O", 0.0178, 0.3332, 0.9213], ["O", 0.8381, 0.2406, 0.7231], ["O", 0.52, 0.3823, 0.8553], ["O", 0.4999, 0.171, 0.6719], ["O", 0.9967, 0.5052, 0.9659], ["Sn", 0.8064, 0.4607, 0.6462], ["Sn", 0.1784, 0.9697, 0.7207], ["O", 0.6464, 0.0119, 0.6724], ["O", 0.4006, 0.0221, 0.8235], ["O", 0.6305, 0.9636, 0.8298], ["O", 0.1999, 0.0147, 0.6744]]}, "definitions": "The barrier for holes is the channel's valence edge less the insulator's, and that for electrons is the insulator's conduction edge less the channel's. By our own rule, the glass's valence edge passes over one filled level for every 20 anions, which in oxides usually puts it 0.2 to 0.7 eV under the highest, and with nitrogen can put it further. Its conduction edge passes over up to as many empty levels that are spread over fewer than ten atoms.", "run_times": ["r²SCAN and HSE06 on the channel's crystal (8 atoms): 8 s on 16 vCPUs (Intel Xeon).", "melt, quench and vibrations of the glass with PET-MAD, 6 runs (116 atoms): 1,803 to 2,078 s each on 4 vCPUs (AMD EPYC).", "r²SCAN relaxation of the glass in the DFT code, 6 runs (116 atoms): 131 to 1,586 s each on 16 vCPUs (AMD EPYC, Intel Xeon).", "levels of the glass in the DFT code, once with HSE06 and twice with dielectric-dependent PBE0, 6 runs (116 atoms): 427 to 1,094 s each on 16 vCPUs (AMD EPYC, Intel Xeon).", "melt and quench of the insulator on the channel with PET-MAD, 10 runs (296 atoms): 557 to 1,936 s each on 16 vCPUs (AMD EPYC, Intel Xeon).", "r²SCAN relaxation of the stack in the DFT code, 10 runs (392 atoms): 195 to 640 s each on 16 vCPUs (AMD EPYC, Intel Xeon)."]}